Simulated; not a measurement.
{"formula": "NbAu2", "space_group": "P6/mmm", "property": "core-level shift in X-ray photoemission", "of": {"line": "Nb 3d", "reference": "niobium, in space group 229"}, "method": {"name": "r²SCAN without spin–orbit coupling, with a core electron lifted to the Fermi level on one atom in a supercell of 36 atoms, and the valence electrons relaxed (ΔSCF). Our own script subtracts the reference crystal's result", "program": "VASP 6.6.1", "known_error": "In our tests on 43 lines of metals it missed the measured shifts by 0.3 eV on average, and Pd's and Pt's in intermetallics were about 0.6 too high."}, "notes": ["A positive shift is a higher binding energy than the reference's. The initial-state part is from the level's depth in the ground state, and the screening part is positive where the hole is screened less well than in the reference. Satellites, vibrations and surfaces are left out.", "The level's depth is from the crystal's own cell, and the screening part from two runs of the supercell with the same settings, with the hole and without. There the hole's atom is a species of its own, and the others may have softer PAW files.", "The reference was calculated at its measured structure."], "caution": "The crystal's structure or ground state is in some doubt; see the notes after the results.", "values": {"binding_energy_from_the_fermi_level_eV": 203.76, "binding_energy_shift_eV": 1.46, "initial_state_part_eV": 1.74, "screening_part_eV": -0.28, "counted_from": "the Fermi level", "reference_counted_from": "the Fermi level"}, "structure": {"cell": {"a": 4.662, "c": 2.743}, "sites": [["Nb", "1a", 0, 0, 0], ["Au", "2d", "1/3", "2/3", 0.5]], "relaxed_in": "r²SCAN", "starting_structure": "a measured one from the Crystallography Open Database"}, "ground_state": {"method": "r²SCAN", "program": "our DFT code", "energy_above_hull_meV_per_atom": 0, "magnetic_order": "none"}, "notes_on_the_results": {"notes": ["The remaining notes are on the crystal's structure and ground state.", "Learned potentials relaxed some other structures of this formula and put them higher, and DFT didn't calculate them, so one may still be lower."]}, "run_times": {"this_property": ["VASP, r²SCAN ground state with its core levels, 2 runs: 19 s (1 atom, 23×23×23 k-mesh) and 66 s (3 atoms, 4,704 k-points) on 16 vCPUs (AMD EPYC).", "VASP, r²SCAN ΔSCF core-level binding energy from a ground state and a core-hole run, 2 runs (4×4×4 k-mesh): 7.2 min (27 atoms) and 13 min (36 atoms) on 16 vCPUs (AMD EPYC).", "Together these used 5.9 vCPU-hours.", "Its runs, timed or not, include those on its reference."]}}